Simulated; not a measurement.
{"formula": "NaDyS2", "space_group": "R-3m", "property": "Seebeck coefficient against doping and temperature", "of": {"carriers": "holes"}, "method": {"name": "Boltzmann equation at a constant relaxation time, on r²SCAN's bands with spin–orbit coupling", "program": "VASP 6.6.1 and BoltzTraP2 26.3.1", "known_error": "In our only tests with gaps over 1 eV in r²SCAN, on three oxides and TiCoSb, whose gaps reach 2.2 eV, it fell short of all 14 measured coefficients, typically by a third."}, "notes": ["The bands are VASP's, with its own PAW files, since our DFT code can't give spin–orbit coupling with the PAW files that we made to hold 4f in the core. So their gap without the coupling can differ from the ground state's.", "BoltzTraP2 interpolated the bands from 252 k-points that symmetry leaves distinct, and misses further points near the edges by about 1 meV.", "Each mass is that of one parabolic band with as many holes and the same conductivity or Seebeck coefficient.", "The values without an axis are for grains of all orientations side by side.", "While one sign of carrier conducts, the coefficient depends on how the relaxation time changes with energy, and not on its length. The second set of values has scattering in proportion to the density of states, which in doped crystals missed measurements by more, nearly always falling short, and sometimes had the wrong sign.", "Doping only moves the Fermi level in the static crystal's bands, which is crude at 10²¹ per cm³. Phonon drag and polarons are left out, and whether the crystal can be so doped or so heated isn't calculated.", "The remaining notes are on the crystal's structure and ground state.", "Dy is calculated as trivalent, with its 4f electrons held in the core, so their moment and levels are left out. Its PAW file is pslibrary's, regenerated with an added f projector that was set by agreement with VASP.", "The gap in r²SCAN is usually too narrow, but the 4f levels that are left out, above all Pr's and Tb's, can really lie inside a wide gap, and make the real one narrower still."], "caution": "The crystal's structure or ground state is in some doubt; see the notes after the results.", "structure": {"cell": {"a": 3.969, "c": 19.847}, "sites": [["Na", "3a", 0, 0, 0], ["Dy", "3b", 0, 0, 0.5], ["S", "6c", 0, 0, 0.2427]], "relaxed_in": "r²SCAN", "starting_structure": "a calculated one from the Materials Project"}, "values": {"net_doping_per_cm3": [1e+18, 1e+19, 1e+20, 1e+21], "seebeck_coefficient_microvolt_per_K": {"300 K": [528, 336, 184, 90], "600 K": [694, 496, 308, 150], "900 K": [765, 567, 372, 190]}, "seebeck_coefficient_with_scattering_by_density_of_states_microvolt_per_K": {"300 K": [420, 226, 67, 54], "600 K": [562, 365, 184, 91], "900 K": [653, 455, 265, 123]}, "seebeck_coefficient_by_axis_microvolt_per_K": {"a": {"300 K": [517, 325, 170, 92], "600 K": [685, 488, 302, 152], "900 K": [764, 566, 372, 194]}, "c": {"300 K": [612, 420, 253, 86], "600 K": [728, 530, 333, 143], "900 K": [768, 569, 371, 176]}}, "conductivity_over_relaxation_time_1e18_per_ohm_m_s": {"300 K": [0.027, 0.26, 2.2, 17], "600 K": [0.02, 0.2, 1.9, 17], "900 K": [0.018, 0.18, 1.7, 17]}, "conductivity_over_relaxation_time_by_axis_1e18_per_ohm_m_s": {"a": {"300 K": [0.035, 0.34, 2.8, 19], "600 K": [0.024, 0.23, 2.2, 20], "900 K": [0.021, 0.21, 2.0, 19]}, "c": {"300 K": [0.0095, 0.096, 1.1, 13], "600 K": [0.012, 0.12, 1.2, 12], "900 K": [0.012, 0.12, 1.2, 11]}}, "fermi_level_below_the_valence_band_top_eV": {"300 K": [-0.09, -0.03, 0.05, 0.16], "600 K": [-0.26, -0.14, -0.02, 0.14], "900 K": [-0.46, -0.28, -0.1, 0.11]}, "conductivity_mass_in_electron_masses": {"300 K": [1.1, 1.1, 1.3, 1.7], "600 K": [1.4, 1.4, 1.5, 1.6], "900 K": [1.6, 1.6, 1.6, 1.7]}, "seebeck_mass_in_electron_masses": {"300 K": [1.3, 1.4, 1.8, 3.2], "600 K": [2.4, 2.4, 2.5, 3.1], "900 K": [2.7, 2.7, 2.8, 2.9]}, "highest_power_factor_over_relaxation_time_1e10_W_per_m_K2_s": {"300 K": 14, "600 K": 39, "900 K": 60}, "doping_at_that_power_factor_per_cm3": {"300 K": 1e+21, "600 K": 1e+21, "900 K": 1e+21}, "seebeck_coefficient_at_that_power_factor_microvolt_per_K": {"300 K": 90, "600 K": 150, "900 K": 190}, "with_a_coefficient_of_at_least_100_microvolt_per_K": {"highest_power_factor_over_relaxation_time_1e10_W_per_m_K2_s": {"300 K": 14}, "doping_at_that_power_factor_per_cm3": {"300 K": 8e+20}, "seebeck_coefficient_at_that_power_factor_microvolt_per_K": {"300 K": 102}}, "gap_of_these_bands_eV": 2.62}, "ground_state": {"method": "r²SCAN", "program": "our DFT code", "energy_above_hull_meV_per_atom": 0, "magnetic_order_without_4f_moments": "none"}, "notes_on_the_results": {"notes": ["The bands have a gap of 2.62 eV, against a gap of 2.68 eV without spin–orbit coupling. The 4f electrons of Dy are held in the core. That leaves out their moments, which would scatter the carriers, and their levels, which may lie in the gap and trap them.", "Within 0.3 eV of their top, the valence bands have maxima at Γ (one valley), at Γ (one valley, 0.07 eV lower) and at Γ (one valley, 0.21 eV lower).", "The highest power factor is sought among the dopings of 10¹⁷ to 10²¹ per cm³ that give the coefficient the carriers' own sign, and leave the Fermi level within 0.5 eV of the gap. At 300, 600 and 900 K it is still rising at one of those limits. At 300 K its coefficient is under 100 μV/K in size, so the carriers' own conduction of heat would leave a poor thermoelectric.", "The remaining notes are on the crystal's structure and ground state.", "Learned potentials relaxed some other structures of this formula and put them higher, and DFT didn't calculate them, so one may still be lower."]}, "run_times": {"this_property": ["VASP, r²SCAN single point, 2 runs (4 atoms): 26 s (64 k-points, light settings) and 50 s (256 k-points) on 4 vCPUs (AMD EPYC).", "VASP, r²SCAN single point with band energies (4 atoms, 108 k-points, bands at 96 k-points): 1.8 min on 4 vCPUs (AMD EPYC).", "VASP, r²SCAN+SOC single point with band energies, 3 runs (4 atoms, 108 k-points): from 4.2 min (bands at 58 k-points) to 6.2 min (bands at 156 k-points) on 16 vCPUs (AMD EPYC), summing to 15 min.", "BoltzTraP2, band interpolation and Boltzmann transport (4 atoms, 4 bands, 252 irreducible k-points): 6 s on 4 vCPUs (Intel Xeon).", "BoltzTraP2, band interpolation and search for valleys (4 atoms, 4 bands, 252 irreducible k-points): 4 s on 4 vCPUs (Intel Xeon).", "Together these used 4.3 vCPU-hours."]}}